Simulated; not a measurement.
{"formula": "C11H15CrN2O10", "space_group": "C2/c", "property": "effective masses", "method": {"name": "r²SCAN+rVV10 without spin–orbit coupling or phonons, as the bare bands' conductivity masses, averaged over each edge's carriers at 300 K", "program": "The DFT code and BoltzTraP2 26.3.1"}, "notes": ["A carrier's mass is the harmonic mean over directions.", "The distance to the next band is the least at one k-point, among the states within 0.1 eV of the edge.", "The moments are held in their order, which a real crystal may have lost at 300 K. Another order, even of nearly the same energy, can halve or double a heavy mass.", "Values are capped at 50 mₑ. A heavier mass is only rough, and the interpolation's noise can make it far too light.", "Coordinates of k are in the reciprocal axes of the conventional cell.", "The remaining notes are on the crystal's structure and ground state.", "Without a U, the gap in r²SCAN+rVV10 of a compound with moments on an open d shell can be several times too narrow.", "r²SCAN+rVV10 can choose the wrong magnetic order, or give one to a crystal that really has none."], "caution": "Some of these results are doubtful; see the notes after them.", "structure": {"cell": {"a": 11.419, "b": 20.427, "c": 7.003, "beta": 120.97}, "sites": [["N", "4e", 0, 0.0451, 0.25], ["N", "4e", 0, 0.8441, 0.25], ["H", "4e", 0, 0.0951, 0.25], ["H", "8f", 0.1014, 0.3904, 0.6494], ["H", "8f", 0.0944, 0.2434, 0.7553], ["H", "8f", 0.1518, 0.1749, 0.671], ["H", "8f", 0.1964, 0.042, 0.3058], ["H", "8f", 0.2064, 0.3399, 0.6441], ["H", "8f", 0.2076, 0.0773, 0.8118], ["H", "8f", 0.2055, 0.1853, 0.9548], ["Cr", "4e", 0, 0.3498, 0.25], ["C", "4e", 0, 0.9097, 0.25], ["C", "8f", 0.0656, 0.4795, 0.2435], ["C", "8f", 0.0708, 0.2202, 0.2591], ["C", "8f", 0.1115, 0.0127, 0.2828], ["C", "8f", 0.1155, 0.054, 0.7851], ["C", "8f", 0.1193, 0.1916, 0.7846], ["O", "8f", 0.1076, 0.3484, 0.585], ["O", "8f", 0.1112, 0.4217, 0.2452], ["O", "8f", 0.117, 0.277, 0.2594], ["O", "8f", 0.1181, 0.4694, 0.7321], ["O", "8f", 0.1276, 0.1675, 0.2714]], "relaxed_in": "r²SCAN+rVV10", "starting_structure": "a measured one from the Crystallography Open Database"}, "values": {"electron_mass_mₑ": 5.3, "electron_masses_by_direction_mₑ": {"along c": 1.8, "along b": "over 50", "normal to the bc plane": "over 50"}, "electron_density_of_states_mass_mₑ": 7.0, "effective_density_of_conduction_states_at_300_K_per_cm3": 4.6e+20, "conduction_bottom_at": "Γ", "distance_to_the_next_conduction_band_of_its_spin_eV": 0.08, "hole_mass_mₑ": 9.8, "hole_masses_by_direction_mₑ": {"along c": 4.1, "along b": 31, "normal to the bc plane": 34}, "hole_density_of_states_mass_mₑ": 8.1, "effective_density_of_valence_states_at_300_K_per_cm3": 5.8e+20, "valence_top_at": "near k = (0.4, 1, −0.03)", "distance_to_the_next_valence_band_of_its_spin_eV": 0.1}, "ground_state": {"method": "r²SCAN+rVV10", "program": "dft", "energy_above_hull_meV_per_atom": 149, "magnetic_order": "antiferromagnetic", "kind_of_order_is_decided_in_this_method": false}, "notes_on_the_results": {"notes": ["The conduction band comes within 0.02 eV of its bottom at the zone-boundary point k = (0.5, 0.5, 0) too.", "Electrons, whose edge lies at Γ: 1.82 mₑ along c, 74 along b and 280 normal to the bc plane, with a harmonic mean of 5.29. Their band comes within 0.02 eV of that edge at the zone-boundary point k = (0.5, 0.5, 0), where the gap counts as direct. Their density-of-states mass, with all bands and valleys, is 6.99 mₑ. At the edge's own wavevector, the next band of its spin lies 0.22 eV higher. Among the states within 0.1 eV of the edge, that vertical distance falls to about 0.08 eV.", "The valence band comes within 0.02 eV of its top at the zone-boundary point k = (0.5, 0.5, 0) too.", "The remaining notes are on the crystal's structure and ground state.", "Its volume ends 6% smaller than in the measured structure from which it began. The calculation leaves out thermal and zero-point expansion.", "The magnetic order is undecided, since the lowest states are too close to rank with confidence.", "The gap depends on the order: in r²SCAN+rVV10 and on the same k-points, another state, with a net moment of 3.0 μB per formula unit, has a gap that is 0.05 eV narrower."], "on_the_method": {"known_error": "We have no test on magnets or on crystals of molecules or on bands as narrow as its electrons' and holes', whose masses depend strongly on the functional, and whose real carriers often hop as small polarons."}}, "run_times": {"this_property": ["r²SCAN+rVV10 single point with band energies, 5 runs (78 atoms, 63 k-points, spin-polarised): from 83 s (bands at 1 k-point) to 10 min (bands at 320 k-points) on 16 vCPUs (Intel Xeon), summing to 27 min.", "BoltzTraP2, band interpolation and Boltzmann transport (78 atoms, 12 bands, 183 irreducible k-points): 5 s on 4 vCPUs (AMD EPYC).", "Together these used 7.3 vCPU-hours."]}}